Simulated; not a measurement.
{"formula": "HfTi2Al", "space_group": "Cmcm", "property": "magnetic ground state among collinear orders", "method": {"name": "r²SCAN", "program": "dft", "known_error": "On metals with no moment on V to Ni or in an f shell in our tests, it told rightly whether a magnet has a net moment or is an antiferromagnet in 4 of 7, gave moments to 7 of 18 that have no magnetic order, and made weak magnets' moments several times too large. Its competing phases and elements may have used any of our builds. Put on one zero, their energies agreed within 0.13 meV per atom in nine of ten, but about one magnetic run in fifty ended in another state."}, "notes": ["The moments are spins alone, and a site's is that within a sphere whose radius is about 0.4 of its atom's shortest bond.", "The values with spin–orbit coupling rest on a further run, with no atom moved and the spins started along c. All the others leave it out."], "caution": "Some of these results are doubtful; see the notes after them.", "structure": {"cell": {"a": 5.909, "b": 10.211, "c": 4.744}, "sites": [["Hf", "4c", 0, 0.166, 0.25], ["Ti", "8g", 0.2345, 0.4191, 0.25], ["Al", "4c", 0, 0.6664, 0.25]], "relaxed_in": "r²SCAN", "starting_structure": "a calculated one from the Open Quantum Materials Database"}, "values": {"magnetic_order": "antiferromagnetic", "kind_of_order_is_decided_in_this_method": false, "net_moment_μB_per_formula_unit": 0.0, "site_moments_μB": {"Ti": [0.34, -0.34]}, "with_spin_orbit": {"sizes_of_spin_moments_μB": {"Ti": 0.34}}, "without_it_on_the_same_k_points": {"sizes_of_spin_moments_μB": {"Ti": 0.34}}, "list_of_orders": [{"order": "the ground state's order (spins opposed in none of the Ti–Ti pairs at 2.78 Å and all at 2.90 Å)", "energy_meV_per_magnetic_atom": -2.7}, {"order": "spins opposed in all of the Ti–Ti pairs at 2.78 Å and all at 2.90 Å", "energy_meV_per_magnetic_atom": -1.7}, {"order": "no moments", "energy_meV_per_magnetic_atom": 0}]}, "ground_state": {"method": "r²SCAN", "program": "dft", "energy_above_hull_meV_per_atom": 14}, "notes_on_the_results": {"notes": ["By their coarse meshes of k-points, the list's energies can be several meV off.", "The magnetic order is undecided, since the lowest states are too close to rank with confidence. The values are for one of them. Spins are parallel out to 2.77 Å, and opposed in all of the Ti–Ti pairs at 2.89 Å and in none at 3.14 Å. The spins form alternating (001) layers, 2.4 Å apart. Only some starts reach its moments, and DFT often gives such a metal moments that the real one lacks, so this one's may not be real.", "This is the lowest state found from 15 collinear starts. The list's distances and energies, per Ti, are from rougher runs with fewer k-points, on the structure relaxed from parallel spins. With the two compared states relaxed and with the full k-points, this state lies 3.7 meV per Ti below the state without moments."]}}